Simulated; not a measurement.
{"title": "MeOH replacing F on (*Si)(*SiF)₂SiF, on Si(110), with one F on each top Si atom", "sort": "exchange of an end group", "process": "chemical etching, by neutral molecules or atoms in a vacuum, with no ions, light or solvent", "equation": "(*Si)(*SiF)₂SiF + MeOH(g) → (*Si)(*SiF)₂Si(OCH₃) + HF(g)", "notation": "A star marks an atom that is bound to the rest of the solid, a dot a dangling bond, and (g) one molecule or atom in the gas.", "surface": "Si(110), with one F on each top Si atom. It was made from the H-ended face, with F in place of each H.", "molecules": ["MeOH, methanol"], "series": [{"series": "A molecule breaks one of a surface atom's bonds (the proton's relay: none; the surface: Si(110), with one F on each top Si atom; the site: 1; the bond: to F; the atom's end groups: F; the atom's bonds to the solid: 3)", "what_changes": "the etchant", "here": "MeOH"}, {"series": "A molecule breaks one of a surface atom's bonds (the etchant: MeOH; the proton's relay: none; the atom's end groups: F; the atom's bonds to the solid: 3; the kind of bond: an end group's)", "what_changes": "the surface and its site", "here": "Si(110), with one F on each top Si atom; site 1; (*Si)(*SiF)₂SiF; bond to F"}], "method": {"slab": "The slab was cut from the bulk crystal, with 5 atomic layers and an H-capped back. The lowest layer and its H are held. For this record DFT relaxed all but the 24 held atoms of the slab's 84 (Si₆₀H₁₂F₁₂), in a periodic cell of 11.53 by 10.87 Å at 90° (1.25 nm²) that is 27.5 Å high. The cell's sides and the held atoms' places were set beforehand, with our DFT code, another plane-wave PAW code.", "dft": "Plane-wave PAW DFT in VASP 6.6.1, with a cutoff of 500 eV, a 2×2 mesh of k-points shifted from Γ by 0.5 and 0.5 of a step, Gaussian smearing of 0.01 eV and a dipole correction. Each gas is one molecule in a box, at the same cutoff. The PAW datasets are VASP's C_GW_new, F_GW_new, H_GW, O_GW_new and Si, whose projectors are applied in real space on slabs. Structures were converged on r²SCAN+rVV10's own forces, to 0.03 eV/Å unless a doubt says otherwise, by our optimiser, in which a learned potential only chooses the next point. Each energy is then a single point from a fresh start, with its total moment held at a whole number. Where a closed shell on a slab had orbitals that polarise easily, or a narrow gap, a start with opposed moments was tried too, and a triplet if that won, if the gap was narrow or, in r²SCAN+rVV10, if one atom had filled and empty levels close together. A molecule with a small gap was tried at other total moments. Other methods began from r²SCAN+rVV10's moments, and on a slab kept an open shell's total. The lowest state is given, and that search can miss a lower one. The values in HSE06-D3(BJ), rev-vdW-DF2 and RPBE are such single points on r²SCAN+rVV10's structures, and not those methods' own minima or saddles. RPBE has no dispersion term, so can put a state that dispersion binds, as it does a large adsorbed molecule, far too high. Short launches in RPBE start each run, seed its spins, and print the charges of r²SCAN+rVV10's orbitals, which they then hold still. Their energies and forces, of which VASP can warn, aren't used. HSE06's exact exchange is on VASP's coarser grid (PRECFOCK = Fast), which by an estimate puts about 1% of such cases off by 0.02 to 0.05 eV, or over 10% of a small value.", "search": "Paths were searched with the potential PET-MAD (PET-MAD-S 1.6, learned from r²SCAN without spin), with D3(BJ) added. From 1 choice of reacting atoms it relaxed 101 poses with the bonds half made, tried to climb from 7 of them to saddles, and drove the bonds from 10 other starts, and found 17 paths, repeats included. 3 of the lowest paths were then tried in DFT. The record gives one that runs downhill from the gas if there is one, and otherwise the lowest, preferring those without side reactions. Each saddle has a negative curvature in DFT, and was followed down on both sides. A lower path, or another reaction altogether, may exist. Any barrier between the gas and the path's start wasn't searched for in DFT. Beside those counts, a second search from 28 new starts, with another learned potential, offered DFT one further path. The lowest product was also sought by a second search, from new starts.", "clusters": "A value “on a cluster” is the slab's in HSE06-D3(BJ), plus the named method's less HSE06-D3(BJ)'s on CH13FOSi4, which is cut from each structure around the reacting atoms, with H on its 9 cut bonds. A gas is its own cluster. Those runs are PySCF's, all-electron and scalar-relativistic (X2C), with density fitting and no counterpoise correction. The functionals are in x2c-TZVPPall with added diffuse functions, and the VV10 and rVV10 terms are evaluated on densities that were converged without them. CCSD(T) is on restricted Hartree–Fock orbitals in x2c-TZVPPall, with a frozen core, and without the empty natural orbitals that MP2 and HSE06 hardly fill. MP2 adds those orbitals and the step to x2c-QZVPPall with diffuse functions, without extrapolating. Whatever the cluster leaves out, such as most of a molecule's binding by dispersion, stays the hybrid's. As a test of the cut, the change from r²SCAN+rVV10 to HSE06-D3(BJ) in the barrier differs by 0.03 eV between cluster and slab, or 2% of that value. In six steps of deposition, ωB97M-V's values on a cluster lay a mean 0.07 eV (6%) from its values on the whole slab in our DFT code, mostly binding more, and 0.19 eV (25%) for one adsorption.", "zero_point_terms": "They are harmonic, from the vibrations of 11 atoms at and around the reacting bonds, with all the others held. DFT's are from central differences of 0.03 Å, which soften the turning of an X–H, so that a free H₂'s or HF's reads up to about 200i cm⁻¹. "}, "known_errors": ["Where 17 saddles from the same search were set against experiments, mostly for small molecules on silicon and metals, r²SCAN+rVV10's energy from the gas was off by 0.38 eV on average (70% of their mean size), and too low in 16. Against seven measured activation energies of eliminations from silanes, halodisilanes and germanes in the gas, r²SCAN+rVV10 with zero-point terms was off by 0.18 eV on average (8%), and missed our mark on the changes between like reactions (0.28 eV off, or about 100% of their mean size). On those molecules ωB97M-V (7%) and CCSD(T) (5%) met our marks. The highest step of one atom's removal didn't predict the measured activation energies of eight whole etches of Si and SiO₂, and missed our mark. Three of those, all by halogens or their atoms, had a stage for which no path to a stable product was found, and the other five were off by 0.8 eV on average (about 80%). These checks, and any counts of repeated searches, are from calculations in our DFT code, another code. The quickest 26 of 28 steps that were searched afresh in both codes had the same sort of outcome, though in one a search found only a part of the path. Their r²SCAN+rVV10 barriers and other energies differed by a mean 0.018 eV (under 2%), and by at most 0.05 eV but for two reaction energies (0.13 and 0.28 eV), whose searches probably found different products. The other 2 weren't compared.", "In a random 44 steps with a whole barrier, a harder search from another seed moved that by a mean 0.04 eV (3%), and lowered no highest saddle by over 0.05 eV, but in two it found only a barrier 0.3 or 0.5 eV (5 or 48%) higher. Of eight with a partial or stray path, it lowered one by 1.05 eV (75% of those barriers' mean). Of 11 with no barrier, it gave a saddle in one. ", "Energies are electronic ones, extrapolated to no smearing, with no zero-point, thermal or entropy terms and no spin–orbit coupling. They hold for this slab and coverage, and the slab's size wasn't varied for this case."], "reacting_bonds": {"mechanism_searched": "The reacting Si atom gains OCH₃, and the F atom from which it parts gains H.", "site_and_mechanism": "directly", "bonds_to_form": ["Si49–O86", "F73–H90"], "bonds_to_break": ["O86–H90", "Si49–F73"]}, "outcome": "One saddle was found on the path.", "values": [{"quantity": "barrier", "definition": "The energy of the saddle less that of the adsorbed complex. The path itself starts 0.06 eV above the latter, and no barrier between those two was calculated.", "eV": {"r²SCAN+rVV10": 1.19, "CCSD(T) on a cluster": 1.32, "HSE06-D3(BJ)": 1.21, "rev-vdW-DF2": 1.04, "RPBE": 1.3, "ωB97M-V on a cluster": 1.23}, "agreement": "The slab's 3 methods with dispersion span 0.17 eV, or 14% of r²SCAN+rVV10's value.", "zero_point_term_to_add_eV": {"r²SCAN+rVV10": -0.05}}, {"quantity": "saddle's energy from the gas", "definition": "The energy of the saddle less that of the reactants apart. It's negative where the saddle lies below the gas's level.", "eV": {"r²SCAN+rVV10": 0.62, "CCSD(T) on a cluster": 0.87, "HSE06-D3(BJ)": 0.76, "rev-vdW-DF2": 0.53, "RPBE": 1.37, "ωB97M-V on a cluster": 0.73}, "agreement": "The slab's 3 methods with dispersion agree on the sign, and span 0.23 eV, or 37% of r²SCAN+rVV10's value. RPBE, without dispersion, has the same sign as r²SCAN+rVV10.", "zero_point_term_to_add_eV": {"r²SCAN+rVV10": 0.02}}, {"quantity": "reverse barrier", "definition": "The energy of the saddle less that of the path's end.", "eV": {"r²SCAN+rVV10": 0.52, "CCSD(T) on a cluster": 0.64, "HSE06-D3(BJ)": 0.59, "rev-vdW-DF2": 0.41, "RPBE": 0.36, "ωB97M-V on a cluster": 0.51}, "agreement": "The slab's 3 methods with dispersion span 0.18 eV, or 35% of r²SCAN+rVV10's value.", "zero_point_term_to_add_eV": {"r²SCAN+rVV10": 0.01}}, {"quantity": "largest rise", "definition": "Each method's own largest rise from one state to a later one, between the reactants and the products, among the states that it calculated. In r²SCAN+rVV10 it's from the adsorbed complex to the saddle.", "eV": {"r²SCAN+rVV10": 1.19, "CCSD(T) on a cluster": 1.32, "HSE06-D3(BJ)": 1.21, "rev-vdW-DF2": 1.04, "RPBE": 1.37, "ωB97M-V on a cluster": 1.23}, "agreement": "The slab's 3 methods with dispersion span 0.17 eV, or 14% of r²SCAN+rVV10's value.", "zero_point_term_to_add_eV": {"r²SCAN+rVV10": -0.05}}, {"quantity": "adsorption energy", "definition": "The energy of the adsorbed complex less that of the reactants apart. It's negative where the gas binds, before it reacts. Only places near the reacting sites were searched.", "eV": {"r²SCAN+rVV10": -0.57, "CCSD(T) on a cluster": -0.46, "HSE06-D3(BJ)": -0.45, "rev-vdW-DF2": -0.51, "RPBE": 0.07, "ωB97M-V on a cluster": -0.5}, "agreement": "The slab's 3 methods with dispersion agree on the sign, and span 0.12 eV, or 21% of r²SCAN+rVV10's value. RPBE, without dispersion, has the opposite sign to r²SCAN+rVV10.", "zero_point_term_to_add_eV": {"r²SCAN+rVV10": 0.06}}, {"quantity": "reaction energy", "definition": "The energy of the products apart less that of the reactants apart. It's negative where the step releases energy. The surface after was relaxed from this path's end, and may not be in its lowest form.", "eV": {"r²SCAN+rVV10": 0.12, "CCSD(T) on a cluster": 0.05, "HSE06-D3(BJ)": 0.06, "rev-vdW-DF2": 0.06, "RPBE": 0.37, "ωB97M-V on a cluster": 0.09}, "agreement": "The slab's 3 methods with dispersion agree on the sign, and span 0.06 eV, or 50% of r²SCAN+rVV10's value. RPBE, without dispersion, has the same sign as r²SCAN+rVV10.", "zero_point_term_to_add_eV": {"r²SCAN+rVV10": -0.07}}, {"quantity": "reaction energy before anything leaves", "definition": "The energy of the path's end less that of the reactants apart.", "eV": {"r²SCAN+rVV10": 0.1, "CCSD(T) on a cluster": 0.23, "HSE06-D3(BJ)": 0.17, "rev-vdW-DF2": 0.13, "RPBE": 1.01, "ωB97M-V on a cluster": 0.21}, "agreement": "The slab's 3 methods with dispersion agree on the sign, and span 0.07 eV. RPBE, without dispersion, has the same sign as r²SCAN+rVV10.", "zero_point_term_to_add_eV": {"r²SCAN+rVV10": 0.01}}, {"quantity": "desorption energy of what leaves", "definition": "The energy of the products apart less that of the path's end. It includes the surface's relaxation afterwards, and no barrier to it was searched for.", "eV": {"r²SCAN+rVV10": 0.02, "CCSD(T) on a cluster": -0.18, "HSE06-D3(BJ)": -0.11, "rev-vdW-DF2": -0.06, "RPBE": -0.65, "ωB97M-V on a cluster": -0.13}, "agreement": "The slab's 3 methods with dispersion lie on both sides of zero, and span 0.13 eV.", "zero_point_term_to_add_eV": {"r²SCAN+rVV10": -0.08}}], "rate_constants": {"about": "log₁₀ of rates in s⁻¹ over one saddle at one site, by harmonic transition-state theory. Each takes its method's energies, and r²SCAN+rVV10's quantum vibrations of the atoms that the zero-point terms cover, with those under 50 cm⁻¹ raised to that. The spread is that of the methods with dispersion. It isn't the whole error, since tunnelling, other paths, anharmonic motion and the other atoms' entropy are left out. None is given where a barrier is too low for the theory, or from a molecule that the method binds by under 3kT. They haven't been checked against measurements, and aren't rates of growth or etching.", "tables": [{"of": "From the gas over the saddle. It's for a free site and an ideal gas at 1 Torr, and holds while adsorbed molecules mostly desorb again. None is given where they would mostly fill the site.", "rates": [{"celsius": 25, "log10_per_second": {"r²SCAN+rVV10": -9.9, "CCSD(T) on a cluster": -14.1, "HSE06-D3(BJ)": -12.2, "rev-vdW-DF2": -8.4, "RPBE": -22.6, "ωB97M-V on a cluster": -11.7}, "spread_in_decades": 5.7}, {"celsius": 250, "log10_per_second": {"r²SCAN+rVV10": -5.2, "CCSD(T) on a cluster": -7.6, "HSE06-D3(BJ)": -6.5, "rev-vdW-DF2": -4.3, "RPBE": -12.4, "ωB97M-V on a cluster": -6.2}, "spread_in_decades": 3.3}, {"celsius": 600, "log10_per_second": {"r²SCAN+rVV10": -2.5, "CCSD(T) on a cluster": -3.9, "HSE06-D3(BJ)": -3.3, "rev-vdW-DF2": -2.0, "RPBE": -6.9, "ωB97M-V on a cluster": -3.1}, "spread_in_decades": 1.9}]}, {"of": "From the adsorbed complex over the saddle. The molecule can desorb instead, so this doesn't rank gases by how readily they react.", "rates": [{"celsius": 25, "log10_per_second": {"r²SCAN+rVV10": -7.2, "CCSD(T) on a cluster": -9.4, "HSE06-D3(BJ)": -7.5, "rev-vdW-DF2": -4.6, "RPBE": null, "ωB97M-V on a cluster": -7.8}, "spread_in_decades": 4.8}, {"celsius": 250, "log10_per_second": {"r²SCAN+rVV10": 1.1, "CCSD(T) on a cluster": -0.2, "HSE06-D3(BJ)": 0.9, "rev-vdW-DF2": 2.5, "RPBE": null, "ωB97M-V on a cluster": 0.8}, "spread_in_decades": 2.7}, {"celsius": 600, "log10_per_second": {"r²SCAN+rVV10": 5.5, "CCSD(T) on a cluster": 4.7, "HSE06-D3(BJ)": 5.4, "rev-vdW-DF2": 6.4, "RPBE": null, "ωB97M-V on a cluster": 5.3}, "spread_in_decades": 1.7}]}]}, "notes": ["A separate search over sites and conformers found no product of this equation alone that lies more than 0.05 eV below this path's."], "states": {"about": "All of these are r²SCAN+rVV10's, unless a key names another method. An atom's number is its place in the cell, and a bonded neighbour is any atom within about 1.3 times the sum of the covalent radii, which at a saddle can be a mere contact. Energies count from the surface before the step, with any arriving gas far away. An imaginary wavenumber is from DFT's curvature along a direction that the optimiser's model gave, so its size is roughly a lower limit. Stiff vibrations are the harmonic ones above 1300 cm⁻¹, of the atoms around the reacting bonds alone. A slab's gap and edges are those of the whole thin slab at its k-points, surface states and underside included, so they aren't the material's own. Those points omit Γ, so they can overstate even the slab's gap, and serve only to compare states. Where a molecule has no bound empty level, its LUMO is a state of its box. The dipole is the whole cell's, and is positive where its positive end is on top. Bader's charges are left out where their basins were doubtful, and on a slab with covalent bonds between like atoms, where their signs can mislead. Hirshfeld's are on another scale, and are usually several times smaller. ", "in_order": [{"state": "the surface before the step", "is": "a minimum", "lengths_Å": {"Si49–F73": 1.61}, "bonded_neighbours_Å": {"Si49": "F73 1.61, Si56 2.35, Si58 2.35, Si46 2.36", "F73": "Si49 1.61"}, "hirshfeld_charges_e": {"Si49": 0.18, "F73": -0.17}, "gap_eV": {"r²SCAN+rVV10": 2.0, "HSE06-D3(BJ)": 2.43}, "band_edges_from_the_vacuum_eV": {"r²SCAN+rVV10": {"highest_filled": -7.02, "lowest_empty": -5.02}, "HSE06-D3(BJ)": {"highest_filled": -7.36, "lowest_empty": -4.93}}, "dipole_e_Å": -1.22}, {"state": "the arriving gas", "is": "a molecule of CH₄O", "lengths_Å": {"O86–H90": 0.96}, "stiff_vibrations_per_cm": [1369, 1464, 1487, 1501, 2985, 3039, 3116, 3801], "bonded_neighbours_Å": {"O86": "H90 0.96, C85 1.42", "H90": "O86 0.96"}, "hirshfeld_charges_e": {"O86": -0.24, "H90": 0.16}, "homo_lumo_gap_eV": {"r²SCAN+rVV10": 6.37, "HSE06-D3(BJ)": 7.04}}, {"state": "the adsorbed complex", "is": "a minimum off the path, the lowest that was found with the gas whole, which may lie at another site", "energy_eV": -0.57, "lengths_Å": {"O86–H90": 0.97, "O86–Si58": 2.46, "O86–Si49": 3.06}, "stiff_vibrations_per_cm": [1366, 1458, 1487, 1500, 3025, 3098, 3156, 3747], "bonded_neighbours_Å": {"Si49": "F73 1.61, Si56 2.34, Si58 2.34, Si46 2.36", "Si58": "F82 1.61, Si49 2.34, Si51 2.34, Si40 2.41", "O86": "H90 0.97, C85 1.44", "H90": "O86 0.97"}, "hirshfeld_charges_e": {"Si49": 0.17, "Si58": 0.18, "O86": -0.16, "H90": 0.15}, "gap_eV": {"r²SCAN+rVV10": 2.0, "HSE06-D3(BJ)": 2.44}, "dipole_e_Å": -0.72}, {"state": "the path's start", "is": "a minimum", "energy_eV": -0.51, "lengths_Å": {"Si49–O86": 2.61, "F73–H90": 2.25, "O86–H90": 0.96, "Si49–F73": 1.61}}, {"state": "the saddle", "is": "a saddle", "energy_eV": 0.62, "lengths_Å": {"Si49–O86": 1.84, "F73–H90": 1.44, "O86–H90": 1.03, "Si49–F73": 2.28}, "angles_deg": {"H90–O86–Si49": 96, "F73–Si49–O86": 65, "O86–H90–F73": 130, "Si49–F73–H90": 68}, "imaginary_wavenumber_per_cm": 254, "stiff_vibrations_per_cm": [1463, 1477, 1489, 2781, 3053, 3154, 3177], "bonded_neighbours_Å": {"Si49": "O86 1.84, F73 2.28, Si56 2.34, Si58 2.35, Si46 2.36", "F73": "Si49 2.28", "O86": "H90 1.03, C85 1.46, Si49 1.84", "H90": "O86 1.03"}, "hirshfeld_charges_e": {"Si49": 0.17, "F73": -0.23, "O86": -0.1, "H90": 0.14}, "gap_eV": {"r²SCAN+rVV10": 1.99, "HSE06-D3(BJ)": 2.43}, "dipole_e_Å": -0.55}, {"state": "the path's end", "is": "a minimum", "energy_eV": 0.1, "lengths_Å": {"Si49–O86": 1.7, "F73–H90": 1.02, "O86–H90": 1.32, "Si49–F73": 3.15}, "stiff_vibrations_per_cm": [1469, 1477, 1491, 2171, 3037, 3131, 3148], "bonded_neighbours_Å": {"Si49": "O86 1.70, Si56 2.33, Si58 2.33, Si46 2.38", "F73": "H90 1.02", "O86": "C85 1.45, Si49 1.70", "H90": "F73 1.02"}, "hirshfeld_charges_e": {"Si49": 0.16, "F73": -0.17, "O86": -0.15, "H90": 0.12}, "gap_eV": {"r²SCAN+rVV10": 1.99, "HSE06-D3(BJ)": 2.43}, "dipole_e_Å": -0.75}, {"state": "the surface after the step", "is": "a minimum", "lengths_Å": {"Si49–O86": 1.64}, "stiff_vibrations_per_cm": [1468, 1473, 1490, 3004, 3084, 3127], "bonded_neighbours_Å": {"Si49": "O86 1.64, Si46 2.34, Si56 2.35, Si58 2.35", "O86": "C85 1.43, Si49 1.64"}, "hirshfeld_charges_e": {"Si49": 0.15, "O86": -0.22}, "gap_eV": {"r²SCAN+rVV10": 1.98, "HSE06-D3(BJ)": 2.43}, "band_edges_from_the_vacuum_eV": {"r²SCAN+rVV10": {"highest_filled": -6.53, "lowest_empty": -4.55}, "HSE06-D3(BJ)": {"highest_filled": -6.91, "lowest_empty": -4.48}}, "dipole_e_Å": -0.89}, {"state": "the leaving gas", "is": "a molecule of HF", "lengths_Å": {"F73–H90": 0.92}, "stiff_vibrations_per_cm": [4055], "bonded_neighbours_Å": {"F73": "H90 0.92", "H90": "F73 0.92"}, "hirshfeld_charges_e": {"F73": -0.22, "H90": 0.22}, "homo_lumo_gap_eV": {"r²SCAN+rVV10": 9.71, "HSE06-D3(BJ)": 10.72}}]}, "structures": {"about": "Positions in Å of the reacting groups and the atoms that hold them, with the vacuum along +z. The minima and saddles are r²SCAN+rVV10's. The slab is periodic in its plane, so two bonded atoms may be printed a cell apart.", "the path's start": "Si46 5.76 2.78 12.96; Si49 5.77 4.09 14.94; Si56 3.84 5.42 14.91; Si58 7.69 5.43 14.90; F73 5.78 2.85 15.97; C85 5.86 5.95 18.37; O86 5.75 4.88 17.43; H87 5.11 5.84 19.17; H88 6.86 5.99 18.80; H89 5.66 6.87 17.83; H90 5.86 4.04 17.88", "the saddle": "Si46 5.77 2.73 12.98; Si49 5.74 4.09 14.91; Si56 3.84 5.45 14.83; Si58 7.68 5.42 14.86; F73 5.96 1.88 15.42; C85 6.04 4.41 17.81; O86 5.48 3.68 16.68; H87 5.55 4.03 18.71; H88 7.12 4.26 17.85; H89 5.81 5.46 17.67; H90 5.71 2.68 16.60", "the path's end": "Si46 5.77 2.73 13.05; Si49 5.77 4.26 14.87; Si56 3.81 5.51 14.83; Si58 7.74 5.52 14.81; F73 5.77 1.26 15.81; C85 6.25 4.09 17.61; O86 5.72 3.50 16.39; H87 5.80 3.54 18.44; H88 7.33 3.98 17.62; H89 5.97 5.14 17.66; H90 5.76 2.20 16.22"}, "run_times": ["search for the step's paths with the learned potential PET-MAD and D3(BJ) (90 atoms): 979 s on 16 vCPUs (Intel Xeon).", "starts for a second search with the learned potential PET-MAD and D3(BJ) (90 atoms): 352 s on 8 vCPUs (AMD EPYC).", "searches for saddles and their ends with a learned potential, and not DFT (90 atoms): 81 s on one shared H100.", "single points on a second search's paths with the learned potential PET-MAD and D3(BJ) (90 atoms): 54 s on 4 vCPUs (AMD EPYC).", "search for the lowest product with the learned potential PET-MAD and D3(BJ) (90 atoms): 216 s on 16 vCPUs (AMD EPYC).", "first guesses at the step's saddles with the learned potential PET-MAD and D3(BJ) (90 atoms): 191 s on 16 vCPUs (Intel Xeon).", "relaxations with a learned potential, and not DFT (88 atoms): 30 s on one shared H100.", "checks of the proposed structures with the learned potential PET-MAD and D3(BJ) (90 atoms): 26 s on 8 vCPUs (AMD EPYC).", "single points of a molecule or a capped cluster in HSE06-D3(BJ), ωB97M-V, r²SCAN+rVV10, in a triple-zeta basis, in PySCF, 7 runs (2 to 20 atoms): 8 to 161 s each on 8 vCPUs (AMD EPYC, Intel Xeon).", "CCSD(T) of a molecule or a capped cluster in a triple-zeta basis, with MP2 in a quadruple-zeta one, in PySCF, 4 runs (2 to 18 atoms): 7 to 228 s each on 8 vCPUs (AMD EPYC, Intel Xeon).", "CCSD(T) of a molecule or a capped cluster in a triple-zeta basis, with MP2 in a quadruple-zeta one, in PySCF, 3 runs (20 atoms): 314 to 419 s each on 16 vCPUs (AMD EPYC)."]}